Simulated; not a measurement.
{"material": "amorphous Ta₇₂W₂₈ oxide", "nominal_atomic_percent": {"O": 72.53, "Ta": 19.78, "W": 7.69}, "how_its_cells_were_made": "The learned potential PET-MAD-S 1.6 cooled 6 melts of about 101 atoms (starting temperature 4200 to 4500 K) at 91 to 98 K/ps, with its pressure corrected to DFT's, to 45% of their starting temperature, and then to 300 K in a few ps. VASP, in r²SCAN+rVV10 without spin, then relaxed each glass's atoms and volume at 0 K. Springs kept the hot anions from pairing. So fast a quench leaves more disorder than a real glass has, and the composition may really crystallise or unmix.", "cell": "Number 2 of 6. One cell's values scatter about the glass's.", "atoms_in_the_cell": {"O": 74, "Ta": 20, "W": 8}, "structure": {"method": "A learned potential's quench, last relaxed in r²SCAN+rVV10 by our DFT code.", "cubic_cell_side_angstrom": 11.358, "positions_angstrom": {"O": [[6.23, 6.66, 5.61], [11.35, 7.47, 0.11], [5.5, 10.49, 10.7], [7.61, 8.83, 5.03], [10.48, 5.88, 9.06], [2.34, 3.06, 1.09], [9.58, 2.52, 4.62], [5.87, 2.56, 8.97], [8.54, 0.97, 1.66], [6.04, 10.85, 6.16], [0.38, 5.27, 1.1], [10.02, 8.2, 5.09], [1.27, 1.57, 3.31], [2.82, 6.74, 0.99], [0.43, 6.52, 3.41], [10.12, 9.82, 10.3], [7.05, 10.12, 1.46], [4.35, 9.29, 5.28], [4.74, 0.16, 8.4], [0.04, 11.26, 1.01], [3.0, 2.73, 8.68], [1.2, 1.8, 10.69], [2.53, 10.17, 10.36], [2.89, 8.26, 3.57], [9.76, 1.12, 10.56], [5.17, 7.51, 11.14], [7.3, 7.71, 1.36], [8.19, 1.19, 6.52], [1.13, 4.59, 10.17], [4.5, 5.83, 2.66], [5.82, 8.6, 7.74], [8.44, 6.78, 7.48], [9.23, 6.01, 0.42], [0.95, 8.89, 1.87], [9.53, 5.03, 3.14], [6.39, 5.39, 0.88], [7.5, 2.27, 10.84], [5.43, 4.88, 7.52], [8.67, 7.19, 3.27], [1.15, 10.39, 5.15], [3.63, 6.29, 5.32], [5.48, 11.22, 3.33], [3.14, 11.11, 3.76], [7.58, 0.11, 9.41], [9.95, 3.86, 10.77], [8.91, 5.16, 5.43], [7.5, 8.78, 10.25], [5.85, 8.56, 3.21], [4.81, 4.02, 4.72], [0.5, 1.37, 5.99], [8.19, 3.74, 1.8], [9.95, 10.91, 5.55], [9.48, 9.3, 1.94], [10.22, 0.59, 8.03], [5.94, 1.12, 0.99], [4.24, 9.63, 1.3], [3.19, 8.67, 7.32], [4.1, 1.29, 10.68], [2.6, 0.32, 1.31], [1.04, 7.93, 5.75], [6.89, 5.21, 3.5], [7.17, 3.61, 5.69], [8.06, 4.2, 8.13], [3.96, 4.53, 10.95], [5.42, 2.15, 6.59], [11.17, 9.47, 7.61], [10.76, 2.52, 1.49], [8.24, 9.63, 7.25], [2.93, 2.27, 5.73], [11.0, 5.89, 6.22], [7.93, 10.83, 3.74], [10.29, 3.38, 7.21], [7.01, 2.19, 3.5], [3.15, 11.35, 6.55]], "Ta": [[1.14, 7.01, 1.68], [9.03, 2.49, 0.67], [7.73, 8.92, 3.03], [9.68, 5.23, 7.43], [4.19, 9.63, 3.28], [4.57, 10.01, 7.16], [10.86, 9.52, 0.79], [2.86, 7.97, 5.54], [10.23, 6.37, 4.49], [4.58, 5.87, 0.67], [7.21, 7.91, 6.69], [8.03, 5.85, 1.84], [2.39, 3.22, 10.48], [3.82, 1.67, 7.34], [7.87, 10.82, 5.82], [2.02, 0.83, 4.88], [6.09, 1.18, 10.24], [10.1, 1.75, 6.31], [8.23, 3.76, 4.1], [1.06, 1.66, 1.39]], "W": [[3.61, 10.96, 0.05], [5.16, 5.62, 4.36], [10.84, 5.39, 10.85], [11.15, 9.46, 5.91], [9.38, 11.24, 9.42], [6.83, 0.7, 2.5], [6.35, 8.92, 0.12], [6.49, 3.56, 7.41]]}}, "density": {"method": "The volume that VASP's r²SCAN+rVV10 gave after the learned potential's quench.", "known_error": "It was 4% from the measured density (root mean square) in 45 oxide glasses and dense films.", "g_per_cm3": 7.11}, "thermal_conductivity": {"method": "Calculated by the harmonic theory of Allen and Feldman, in r²SCAN+rVV10 without spin, by our plane-wave PAW DFT code. That relaxed the cell's atoms again at its volume, to 0.003 eV/Å, and found its force constants by perturbation theory, at 500 eV and Γ. They were interpolated to 4×4×4 wavevectors, with the long-ranged forces of the Born charges. A mode's diffusivity sums its couplings to the others by the heat flux, and we gave that sum's delta function a Gaussian's standard deviation of 1.1 meV, which is four spacings of the lower half of the modes. The modes have Bose–Einstein statistics, and the structure is frozen at every temperature. Anharmonicity, the long free paths of sound waves, any electrons' heat and a film's interfaces are left out.", "known_error": "It usually reads low, and it failed its check on films. For about 55 bulk oxide glasses at room temperature, it gave a median 0.8 of the measured value, and 0.65 to 1.1 for eight in ten. About a quarter of those were measured as diffusivities, which we multiplied by our own heat capacities. For 19 oxide and nitride films the median was 0.8 too, but that range was 0.5 to 1.6, and it predicted the changes between one laboratory's films no better than assuming none. In–Zn and In–Ga–Zn oxides read 0.45 to 0.75, and no oxide of Hf or Zr could be checked. Other temperatures are nearly unchecked, and the cold values can be much lower still, as Si₃N₄'s was at 100 K.", "cautions": ["Some of these results are doubtful; see the notes after them."], "at_300_k_w_per_m_k": 0.572, "along_x_y_and_z_at_300_k_w_per_m_k": [0.635, 0.559, 0.521], "by_temperature_w_per_m_k": {"100 K": 0.296, "150 K": 0.397, "200 K": 0.472, "250 K": 0.529, "300 K": 0.572, "400 K": 0.63, "500 K": 0.665, "600 K": 0.687}, "notes_on_the_results": {"cautions": ["In this cell, some interpolated modes away from Γ are imaginary, and are left out."]}}, "dielectric_response": {"method": "Perturbation theory in r²SCAN+rVV10 by our DFT code, on a shifted 2×2×2 mesh, with the ions' part from the harmonic modes at Γ. One soft mode can dominate that part in a cell.", "known_error": "These weren't themselves checked against measurements. In 356 oxide cells both constants were a median 2% above those of a method in VASP, whose static constant erred by about 25% against measured oxides. That one was 1.6 to 1.8 times too high for five of nine films with much La or Zr, and only 0.4 to 0.6 of the four highest measured constants, those of Nb₂O₅, SrTa₂O₆, LaLuO₃ and a bismuth borate.", "electronic_dielectric_constant": 4.2, "static_dielectric_constant": 20.7, "mean_born_charges_e": {"O": -2.35, "Ta": 6.31, "W": 5.94}}, "run_times": ["r²SCAN+rVV10 relaxation, perturbation theory with a field and Allen–Feldman sums in our DFT code (102 atoms): 710 s on 16 vCPUs (AMD EPYC)."]}